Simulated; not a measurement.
{"formula": "Cs2AgEuCl6", "space_group": "Fm-3m", "property": "band gap", "method": {"name": "HSE06, without phonons or spin–orbit coupling", "program": "dft", "known_error": "We have no test on trivalent europium, whose empty 4f level may set the gap, and in our tests on three chalcogenides of divalent europium, whose gaps start from 4f levels, HSE06 was 1 to 1.5 eV narrower than the measured gap."}, "notes": ["HSE06 with spin–orbit coupling isn't set up here for magnets.", "Spin–orbit coupling, which is left out, splits a partly filled f shell, and may change this gap markedly.", "The remaining notes are on the crystal's structure and ground state.", "r²SCAN can make the volume of a compound of divalent Eu 5% too small. It also binds trivalent Eu too weakly, by about 0.6 eV for each Eu atom beyond its usual error, in our test against measurement."], "caution": "The crystal's structure or ground state is in some doubt; see the notes after the results.", "structure": {"cell": {"a": 10.683}, "sites": [["Cs", "8c", 0.25, 0.25, 0.25], ["Ag", "4a", 0, 0, 0], ["Eu", "4b", 0.5, 0.5, 0.5], ["Cl", "24e", 0.2483, 0, 0]], "relaxed_in": "r²SCAN+rVV10", "starting_structure": "a calculated one from the Alexandria database"}, "values": {"band_gap_eV": 1.12, "gap_type": "direct", "valence_top_at": "L", "conduction_bottom_at": "L", "least_direct_gap_eV": 1.12, "band_gap_with_spin_orbit_eV": null}, "ground_state": {"method": "r²SCAN+rVV10", "program": "dft", "energy_above_hull_meV_per_atom": 0, "band_gap_eV": 0.0, "magnetic_order": "ferromagnetic", "kind_of_order_is_decided_in_this_method": false}, "notes_on_the_results": {"notes": ["Both edges belong to the majority spin.", "The structure was relaxed as a metal's, since r²SCAN+rVV10 leaves it no gap.", "The remaining notes are on the crystal's structure and ground state.", "Its Eu has a moment of about 6 μB, which marks it as trivalent, or nearly so. The real trivalent ion has no moment in its ground state, since its orbital moment, which is left out here, cancels its spin. r²SCAN+rVV10 also puts its one empty majority-spin 4f level at or just above the Fermi level, which closes any real gap or makes it far too narrow.", "The magnetic order is undecided, since the lowest states are too close to rank with confidence.", "A distortion to a lower symmetry strains the crystal by up to 0.6% and shifts atoms by up to 0.02 Å, which is averaged out in the structure that is given.", "r²SCAN puts europium's filled 4f states too high, which often closes a gap, and then makes its magnetic order unreliable. In that functional the crystal's electrons nearly fill whole bands, so the real one may well be a semiconductor.", "r²SCAN+rVV10 can choose the wrong magnetic order in a metal."]}, "run_times": {"this_property": ["HSE06 single point with band energies (10 atoms, 4×4×4 k-mesh, bands at 4 k-points, spin-polarised): 76 s on 16 vCPUs (Intel Xeon)."]}}